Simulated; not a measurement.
{"formula": "SrAg2TiS4", "space_group": "I222", "property": "infrared spectrum", "method": {"name": "r²SCAN, from the harmonic vibrations at Γ and the Born charges", "program": "dft", "known_error": "In our tests of r²SCAN on 200 measured infrared and Raman lines of 41 crystals, half of the frequencies were within 1.6% and nine in ten within 7%, soft ones worst, but no intensity was compared with a measurement."}, "notes": ["By symmetry, the optical modes are 4A, seen in Raman spectra alone; and 5B1 + 6B2 + 6B3, seen in both Raman and infrared spectra.", "Only a few kinds of bond are examined in naming a mode's motion, so it may also stretch others.", "The lines are at their harmonic, transverse frequencies. Stability away from Γ wasn't calculated. Intensities are areas, averaged over directions and for a mole of the formula as it's written. A relative one has the largest as 100, and is null where symmetry forbids the line. Brackets give the direction of the field that is absorbed. Only the main shares of the kinetic energy are given.", "The remaining notes are on the crystal's structure and ground state.", "r²SCAN puts Cu's and Ag's filled d levels too high, so such a compound's gap is typically 0.6 to 1.1 eV too narrow, and can close."], "values": {"infrared_active_lines": 17, "strongest_line_cm-1": 386, "its_intensity_km_per_mol": 1225, "total_intensity_km_per_mol": 3596, "highest_polar_longitudinal_frequency_cm-1": 440, "lines": [{"frequency_cm-1": 47, "symmetry": "B1 (∥ c)", "relative_intensity": 1, "raman_active": true, "kinetic_energy": "Ag 55%, S 20%, Sr 19%"}, {"frequency_cm-1": 50, "symmetry": "B3 (∥ a)", "relative_intensity": 0, "raman_active": true, "kinetic_energy": "Ag 67%, Sr 20%"}, {"frequency_cm-1": 65, "symmetry": "B2 (∥ b)", "relative_intensity": 0, "raman_active": true, "kinetic_energy": "Ag 52%, Sr 32%"}, {"frequency_cm-1": 67, "symmetry": "B3 (∥ a)", "relative_intensity": 5, "raman_active": true, "kinetic_energy": "Sr 51%, Ag 31%"}, {"frequency_cm-1": 72, "symmetry": "A", "relative_intensity": null, "raman_active": true, "kinetic_energy": "Ag 100%"}, {"frequency_cm-1": 80, "symmetry": "B2 (∥ b)", "relative_intensity": 10, "raman_active": true, "kinetic_energy": "Ag 48%, Sr 33%, S 15%"}, {"frequency_cm-1": 98, "symmetry": "B2 (∥ b)", "relative_intensity": 8, "raman_active": true, "kinetic_energy": "Ag 35%, S 31%, Ti 22%"}, {"frequency_cm-1": 112, "symmetry": "B3 (∥ a)", "relative_intensity": 6, "raman_active": true, "kinetic_energy": "S 62%, Ag 17%"}, {"frequency_cm-1": 122, "symmetry": "B1 (∥ c)", "relative_intensity": 21, "raman_active": true, "kinetic_energy": "Sr 63%, S 30%"}, {"frequency_cm-1": 140, "symmetry": "B2 (∥ b)", "relative_intensity": 0, "raman_active": true, "kinetic_energy": "S 85%"}, {"frequency_cm-1": 141, "symmetry": "A", "relative_intensity": null, "raman_active": true, "kinetic_energy": "S 100%"}, {"frequency_cm-1": 142, "symmetry": "B3 (∥ a)", "relative_intensity": 0, "raman_active": true, "kinetic_energy": "S 55%, Ti 24%, Ag 21%"}, {"frequency_cm-1": 196, "symmetry": "B1 (∥ c)", "relative_intensity": 2, "raman_active": true, "kinetic_energy": "S 76%, Ti 24%"}, {"frequency_cm-1": 217, "symmetry": "A", "relative_intensity": null, "raman_active": true, "kinetic_energy": "S 100%"}, {"frequency_cm-1": 252, "symmetry": "B1 (∥ c)", "relative_intensity": 0, "raman_active": true, "kinetic_energy": "S 100%"}, {"frequency_cm-1": 270, "symmetry": "B3 (∥ a)", "relative_intensity": 10, "raman_active": true, "kinetic_energy": "S 79%, Ag 19%"}, {"frequency_cm-1": 277, "symmetry": "B2 (∥ b)", "relative_intensity": 6, "raman_active": true, "kinetic_energy": "S 78%, Ag 18%"}, {"frequency_cm-1": 361, "symmetry": "A", "relative_intensity": null, "raman_active": true, "kinetic_energy": "S 100%", "motion": "stretches Ti–S"}, {"frequency_cm-1": 386, "symmetry": "B1 (∥ c)", "relative_intensity": 100, "raman_active": true, "kinetic_energy": "Ti 53%, S 47%", "motion": "stretches Ti–S"}, {"frequency_cm-1": 398, "symmetry": "B3 (∥ a)", "relative_intensity": 63, "raman_active": true, "kinetic_energy": "S 56%, Ti 44%", "motion": "stretches Ti–S"}, {"frequency_cm-1": 407, "symmetry": "B2 (∥ b)", "relative_intensity": 60, "raman_active": true, "kinetic_energy": "Ti 50%, S 50%", "motion": "stretches Ti–S"}]}, "structure": {"cell": {"a": 6.631, "b": 7.078, "c": 7.799}, "sites": [["Ag", "4i", 0, 0, 0.3118], ["Sr", "2b", 0.5, 0, 0], ["Ti", "2d", 0, 0.5, 0], ["S", "8k", 0.1899, 0.3065, 0.1687]], "relaxed_in": "r²SCAN", "starting_structure": "a calculated one from the Alexandria database"}, "ground_state": {"method": "r²SCAN", "program": "dft", "energy_above_hull_meV_per_atom": 17, "magnetic_order": "none"}, "notes_on_the_results": {"notes": ["The Born charges, as means over directions and each element's atoms, are 1.05 for Ag, 2.71 for Sr, 3.95 for Ti and −2.19 for S. A line's dipole needn't follow from the mean Born charges, since their principal values run from 0.76 to 1.33 for Ag, from 3.25 to 4.97 for Ti and from −3.90 to −1.18 for S."]}, "run_times": {"this_property": ["r²SCAN DFPT Γ-point phonons, permittivity and Born charges with their ground state (8 atoms, 6×6×6 k-mesh, further k-points of its own for the field's response): 77 s on 16 vCPUs (AMD EPYC)."]}}